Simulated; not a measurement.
{"reaction": "Ir(MeCp)(C2H4)2 → Ir(C2H4)2 + MeCp", "what": "Loss of MeCp from bis(ethylene)(methylcyclopentadienyl)iridium as a radical, in the gas", "ligands": {"MeCp": "methylcyclopentadienyl", "C2H4": "ethylene"}, "about": "Each species is calculated as one uncharged molecule in vacuum, in its lowest form found, whatever its form in a real solid, liquid or vapour. Molecules are chosen to fill series, and some have never been made.", "series": ["Loss of MeCp from M(MeCp)(C2H4)2 as a radical, in the gas", "Loss of X from Ir(C2H4)2X as a radical, in the gas"], "method": {"program": "The DFT code, in Gaussian basis sets, with all electrons and scalar relativity (X2C).", "structures": "Shapes, conformers and spins were searched with the learned potential OrbMol-v2. The lowest few of each spin were then relaxed in PBE0-D3(BJ), which also gave the harmonic vibrations. That used x2c-TZVPPall on C and H, and the energies' basis on other atoms.", "energies": "Single points on those structures, each with a search for lower electronic states, in x2c-TZVPPall (quadruple zeta from K on) with added diffuse functions, and with no counterpoise correction. Open shells are unrestricted, and so is a singlet where that lowers it. Each species has the spin that is lowest in ωB97M-V, which is the main method. ωB97M(2) is a double hybrid. Its second-order term can fail badly for a partly filled d shell, above all in the first row.", "CCSD(T)": "On restricted Hartree–Fock orbitals, in x2c-TZVPPall, plus MP2's change on going to x2c-QZVPPall with added diffuse functions. Hf to Hg instead have cc-pwCVTZ-PP and cc-pwCVQZ-PP, with core potentials. The valence is correlated, with any shells just under it, and the rest is frozen. It isn't extrapolated to a complete basis.", "thermal_terms": "An ideal gas at 1 bar, of rigid rotors with PBE0-D3(BJ)'s unscaled harmonic vibrations. The entropy of modes under about 100 cm⁻¹ is damped by Grimme's formula. Only one conformer counts, so entropies and free energies of floppy molecules are rough. All the methods share these terms, and the spin–orbit shift.", "charges_and_bond_orders": "Intrinsic charges and spin populations come from the DFT code's own form of intrinsic atomic orbitals, and bond orders are Wiberg–Mayer indices in similar orbitals.", "spin_orbit_coupling": "Its shift is that of self-consistent two-component PBE0, in a triple-zeta basis with spin–orbit core potentials on heavy atoms. A light degenerate radical has its first-order lowering instead, and a free F, Cl or Br atom has its hydride's shift plus that lowering (an atom's from the DFT code's built-in PBE atom)."}, "check_against_measurements": "This reaction counts as unchecked, as the check had too few cases like it. On 30 measured transition metals' bond enthalpies (nearly all to F, Cl or methyl, and none of them to Zr or Hf), ωB97M-V is off by a mean of 18 kJ/mol (4.8%), and passes the marks that were set beforehand.", "check_of_the_search": "Of 139 random reactions that were searched again, with 2.5 times the effort and other random starts, 0 of 263 species and 2 of 32 saddles came out over 4 kJ/mol lower. The largest fall in a barrier was 41 kJ/mol (13%). The reaction enthalpies moved by a mean of 0.1 kJ/mol (0.04%). That leaves out 1 whose repeat hadn't ended.", "doubts": ["Some of these results are doubtful; see the notes after them."], "products_less_reactants": {"enthalpy_at_298_K_kJ_per_mol": {"ωB97M-V": 347.5, "PBE0-D3(BJ)": 347.0, "r²SCAN-D4": 328.9, "ωB97M(2)": 396.4, "CCSD(T)": 369.3}, "agreement": "The 5 values agree on its sign. They span 68 kJ/mol, or 19% of ωB97M-V's.", "its_parts_kJ_per_mol": {"ωB97M-V electronic energy": 389.5, "spin–orbit shift": -25.5, "PBE0-D3(BJ) zero-point energy": -20.6, "heating to 298 K": 4.0}, "PBE0-D3(BJ)_entropy_at_298_K_J_per_mol_K": 207, "ωB97M-V_Gibbs_energy_at_1_bar_kJ_per_mol": {"298 K": 286, "500 K": 243, "700 K": 200}, "D3(BJ)_dispersion's_part_of_PBE0's_value_kJ_per_mol": 28.6}, "the_broken_bond_in_PBE0-D3(BJ)": {"ligand": "MeCp", "binds": "by 5 of its 5 possible donor atoms", "distances_Å": {"Ir–C": [2.175, 2.228, 2.229, 2.24, 2.273]}, "sum_of_those_bonds'_orders": 1.27, "ligand's_intrinsic_charge_e": -0.32, "ligand's_Bader_charge_e": -0.19, "electronic_energy_to_part_the_unrelaxed_fragments_kJ_per_mol": 526, "their_relaxation_afterwards_kJ_per_mol": {"the rest": -116, "the ligand": -21}}, "ceilings_on_the_rate": {"method": "A rough ceiling, as no path was searched: the equilibrium constant, times the rate at which the two products would rejoin if every collision of hard spheres 5 Å across did so, and at most kT/h. A barrier to rejoining, a change of spin or the need to line up makes the real rate lower, perhaps by powers of ten. It's the forward rate alone, in the high-pressure limit, so a small molecule at a reactor's pressure can be far slower, and a surface far faster. The rates aren't checked against measurements, and an error of 10 kJ/mol changes one 8-fold at 300 °C. The methods share their entropies, whose error can be tenfold too, and isn't in the spread.", "200 °C": {"log10_of_the_rate_per_s": {"ωB97M-V": -17.7, "PBE0-D3(BJ)": -17.7, "r²SCAN-D4": -15.7, "ωB97M(2)": -23.1, "CCSD(T)": -20.1}, "spread_across_methods_in_powers_of_ten": 7.5, "in_ωB97M-V": {"set_by": "the products' parting", "ΔH_kJ_per_mol": 347, "log10_of_the_prefactor_of_exp(−ΔH/RT)_per_s": 20.6}}, "300 °C": {"log10_of_the_rate_per_s": {"ωB97M-V": -11.0, "PBE0-D3(BJ)": -11.0, "r²SCAN-D4": -9.3, "ωB97M(2)": -15.5, "CCSD(T)": -13.0}, "spread_across_methods_in_powers_of_ten": 6.2, "in_ωB97M-V": {"set_by": "the products' parting", "ΔH_kJ_per_mol": 347, "log10_of_the_prefactor_of_exp(−ΔH/RT)_per_s": 20.6}}, "400 °C": {"log10_of_the_rate_per_s": {"ωB97M-V": -6.3, "PBE0-D3(BJ)": -6.3, "r²SCAN-D4": -4.9, "ωB97M(2)": -10.1, "CCSD(T)": -8.0}, "spread_across_methods_in_powers_of_ten": 5.2, "in_ωB97M-V": {"set_by": "the products' parting", "ΔH_kJ_per_mol": 346, "log10_of_the_prefactor_of_exp(−ΔH/RT)_per_s": 20.5}}}, "species": [{"species": "Ir(MeCp)(C2H4)2", "name": "bis(ethylene)(methylcyclopentadienyl)iridium", "formula": "C10H15Ir", "spin": "singlet", "spins_tried": ["singlet", "triplet"], "starts_relaxed": {"by the learned potential": 38, "by DFT, until clearly higher": 7}, "in_PBE0-D3(BJ)": {"bonds_to_the_centre": [{"ligand": "MeCp", "count": 1, "binds": "by 5 of its 5 possible donor atoms", "distances_Å": {"Ir–C": [2.175, 2.228, 2.229, 2.24, 2.273]}, "sum_of_those_bonds'_orders": 1.27, "ligand's_intrinsic_charge_e": -0.32}, {"ligand": "C2H4", "count": 2, "binds": "by 2 of its 2 possible donor atoms", "distances_Å": {"Ir–C": [2.1, 2.106]}, "sum_of_those_bonds'_orders": 1.17, "ligand's_intrinsic_charge_e": -0.28}], "angles_degrees": {"C2H4–Ir–C2H4": [94], "C2H4–Ir–MeCp": [133, 134]}, "centre's_charge_e": {"intrinsic": 0.87, "Bader": 0.6}, "dipole_moment_D": 1.94, "highest_filled_level_eV": -5.83, "orbital_gap_eV": 5.65, "zero_point_energy_kJ_per_mol": 582.2, "entropy_at_298_K_J_per_mol_K": 451, "strongest_harmonic_infrared_bands_[cm⁻¹,km/mol]": [[1212, 33], [3049, 29], [3112, 75], [3125, 51], [3207, 62]], "atoms_Å": "Ir 0.000 0.000 0.000; C 0.285 1.715 1.394; C 0.289 0.541 2.189; C -0.635 0.219 3.310; C 1.383 -0.264 1.743; C 2.074 0.411 0.702; C 1.368 1.628 0.456; H -0.413 2.533 1.487; H -0.822 -0.854 3.372; H -1.594 0.723 3.185; H -0.208 0.536 4.265; H 1.642 -1.231 2.148; H 2.961 0.068 0.195; H 1.641 2.383 -0.265; C -1.685 -1.245 0.145; C -0.532 -2.033 -0.144; H -2.426 -1.097 -0.634; H -2.111 -1.262 1.144; H -0.415 -2.475 -1.127; H -0.083 -2.626 0.647; C -0.978 0.924 -1.612; C 0.017 0.019 -2.094; H -0.780 1.991 -1.641; H -2.027 0.679 -1.725; H -0.300 -0.908 -2.560; H 0.943 0.410 -2.504"}}, {"species": "Ir(C2H4)2", "name": "bis(ethylene)iridium", "formula": "C4H8Ir", "spin": "doublet", "⟨S²⟩_in_ωB97M-V": 0.757, "starts_relaxed": {"by the learned potential": 32, "by DFT, until clearly higher": 2}, "in_PBE0-D3(BJ)": {"bonds_to_the_centre": [{"ligand": "C2H4", "count": 2, "binds": "by 2 of its 2 possible donor atoms", "distances_Å": {"Ir–C": [2.107, 2.108]}, "sum_of_those_bonds'_orders": 1.17, "ligand's_intrinsic_charge_e": -0.2}], "angles_degrees": {"C2H4–Ir–C2H4": [180]}, "centre's_charge_e": {"intrinsic": 0.39, "Bader": 0.28}, "centre's_intrinsic_spin_population": 1.07, "dipole_moment_D": 0.01, "highest_filled_level_eV": -5.71, "orbital_gap_eV": 3.22, "zero_point_energy_kJ_per_mol": 280.6, "entropy_at_298_K_J_per_mol_K": 338, "strongest_harmonic_infrared_bands_[cm⁻¹,km/mol]": [[430, 32], [969, 14], [1255, 56], [1441, 12], [1532, 20]], "atoms_Å": "Ir 0.000 0.000 0.000; C -0.704 1.294 1.506; C 0.026 0.254 2.092; H -1.790 1.285 1.516; H -0.265 2.279 1.379; H -0.479 -0.583 2.565; H 1.046 0.413 2.430; C -0.250 -1.159 -1.742; C 0.920 -0.398 -1.855; H -0.205 -2.213 -1.486; H -1.159 -0.859 -2.254; H 0.939 0.506 -2.455; H 1.894 -0.849 -1.690"}}, {"species": "MeCp", "name": "methylcyclopentadienyl radical", "formula": "C6H7", "smiles": "CC1=CC=C[CH]1", "spin": "doublet", "⟨S²⟩_in_ωB97M-V": 0.765}], "notes_on_the_results": {"doubts": ["The reaction energy by ωB97M(2) lies 49 kJ/mol outside the range of ωB97M-V, PBE0-D3(BJ) and r²SCAN-D4. Either side may be wrong, as where one determinant describes a species badly."]}, "run_times": ["search over shapes, conformers and spins, with the learned potential OrbMol-v2, 3 runs (13 to 26 atoms): 31 to 185 s each on 4 vCPUs (AMD EPYC).", "PBE0-D3(BJ) relaxations and vibrations, in the DFT code (26 atoms): 683 s on 16 vCPUs (AMD EPYC).", "single points in four functionals, with PBE0's charges and bond orders, in the DFT code (26 atoms): 204 s on 16 vCPUs (AMD EPYC).", "PBE0-D3(BJ) relaxations and vibrations, in the DFT code (13 atoms): 296 s on 8 vCPUs (AMD EPYC).", "single points in four functionals, with PBE0's charges and bond orders, in the DFT code (13 atoms): 236 s on 8 vCPUs (AMD EPYC).", "PBE0-D3(BJ) relaxations and vibrations, in the DFT code (13 atoms): 57 s on 4 vCPUs (AMD EPYC).", "single points in four functionals, with PBE0's charges and bond orders, in the DFT code (13 atoms): 67 s on 4 vCPUs (AMD EPYC).", "PBE0 single points without and with spin–orbit coupling, in the DFT code (26 atoms): 20 s on 8 vCPUs (AMD EPYC).", "CCSD(T) in a triple-zeta basis, and MP2 in a quadruple-zeta one, in the DFT code (26 atoms): 46 s on one H200.", "PBE0 single points without and with spin–orbit coupling, in the DFT code, 2 runs (13 atoms): 19 to 52 s each on 4 vCPUs (AMD EPYC).", "CCSD(T) in a triple-zeta basis, and MP2 in a quadruple-zeta one, in the DFT code, 2 runs (13 atoms): 118 to 927 s each on 16 vCPUs (AMD EPYC).", "PBE0-D3(BJ) single points of the two unrelaxed fragments, in the DFT code (13 atoms): 13 s on 8 vCPUs (AMD EPYC)."]}